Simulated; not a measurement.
{"formula": "Rb2Ag2USe4", "space_group": "C2/m", "property": "refractive index and optical absorption", "method": {"name": "r²SCAN+rVV10 by independent particles, moved to HSE06's gap, without excitons, local fields, phonons or spin–orbit coupling", "program": "dft", "known_error": "We have no test on magnets, and in our tests on 54 other crystals with direct gaps over 1.2 eV, it missed the refractive index measured below the gap by 3% on average."}, "notes": ["Spin–orbit coupling, which is left out, splits a partly filled f shell, and may change the gap and this spectrum markedly.", "The onsets share the error of HSE06's gap. We have no test on such magnets, and in our tests on four magnetic dioxides of actinides HSE06 missed the measured gap by 0.3 eV on average.", "The remaining notes are on the crystal's structure and ground state.", "A partly filled 5f shell has several states in r²SCAN, and a calculation can end in one that is up to 0.1 eV per atom above the lowest, with another gap and another ranking of the magnetic orders.", "The ground state's moments on uranium are the spins alone, without the orbital moments that spin–orbit coupling brings. The real moments on uranium, and their order, may be quite different, or they may vanish.", "r²SCAN puts the filled 5f levels of uranium too high and the empty ones too low, so the real gap may be much wider than r²SCAN's.", "r²SCAN+rVV10 can choose the wrong magnetic order, or give one to a crystal that really has none."], "caution": "Some of these results are doubtful; see the notes after them.", "values": {"refractive_index_at_long_wavelengths": 2.36, "electronic_permittivity": 5.56, "refractive_index_at_589_nm": 2.55, "refractive_index_at_589_nm_by_polarisation": {"nearly perpendicular to the ab plane": 2.36, "at 7° from a": 2.64, "along b": 2.65}, "birefringence_at_long_wavelengths": 0.186, "birefringence_at_589_nm": 0.291, "abbe_number": null, "onset_of_direct_absorption_at_1_per_μm_eV": 2.49, "onset_above_band_gap_eV": 0.53, "onset_of_direct_absorption_at_10_per_μm_eV": 2.78, "direct_absorption_at_589_nm_per_μm": 0.14, "efficiency_of_an_ideal_solar_cell_0.5_μm_thick_by_direct_absorption_percent": 10.7}, "structure": {"cell": {"a": 15.422, "b": 4.264, "c": 8.097, "beta": 109.81}, "sites": [["Rb", "4i", 0.1341, 0, 0.5705], ["Ag", "4i", 0.3177, 0, 0.0165], ["U", "2a", 0, 0, 0], ["Se", "4i", 0.1923, 0, 0.1928], ["Se", "4i", 0.4889, 0, 0.2348]], "relaxed_in": "r²SCAN+rVV10", "starting_structure": "a calculated one from the Alexandria database"}, "ground_state": {"method": "r²SCAN+rVV10", "program": "dft", "energy_above_hull_meV_per_atom": 0, "magnetic_order": "antiferromagnetic"}, "notes_on_the_results": {"notes": ["Every transition is moved up by 1.33 eV, which makes the least direct gap 2.09 eV, as in HSE06. The band gap in HSE06 is 1.95 eV, and without phonons nothing is absorbed between the two.", "The transition across r²SCAN+rVV10's least direct gap is forbidden or nearly so: its Kane energy 2|p|²/m is under 0.01 eV. The first transition at that point whose mean Kane energy is 1 eV or more lies 1.82 eV higher.", "Direct absorption that is under 1 per μm, but can still matter in a thick piece, begins at the least direct gap of 2.09 eV.", "Some polarisation reaches 1 per μm at 2.47 eV, and each has done so by 2.71 eV. But they don't all reach it at once until 3.09 eV.", "Up to 9 eV, the mean ε₂, smoothed by 0.1 eV, has peaks of 2.4 at 3.2 eV, 5.9 at 5.1 eV, 5.9 at 6.3 eV and 6.2 at 7.3 eV.", "Light of 589 nm lies above the direct gap, so the index there is the real part of a complex one, which we haven't tested and which can change fast with the wavelength. The mean index rises by 0.1914 from 656 to 486 nm, for an Abbe number of 8.1, which doesn't count, since the crystal absorbs at or near those wavelengths.", "Sunlight (AM1.5G) offers 15.6 mA/cm² above the band gap of 1.95 eV, of which a film 500 nm thick on a mirror, with no reflection at its front, absorbs 7.1 by direct transitions. With only the radiative loss of a perfect absorber with that gap, a film's efficiency would be 10.7%. That is as uncertain as the absorption near the edge.", "The shift exceeds the gap that it corrects, so the strength of the absorption near the edge is uncertain. Where that absorption is strong, the index is uncertain too, even at long wavelengths. In a magnet one shift for all transitions is crude, and those within an ion's own shell, which colour many such crystals, are missing. With uranium, spin–orbit coupling could lower the edge by anything from almost nothing to about 1.2 eV, and no value from this spectrum is corrected for that. If p, d or f levels of uranium form a band edge, spin–orbit coupling mixes them, which can brighten a weak or forbidden transition, though not one that parity forbids, and can shrink the spread between polarisations. r²SCAN+rVV10 misplaces the f levels of uranium, so the transitions from or to them are unreliable."]}, "run_times": {"this_property": ["HSE06 single point with band energies, 2 runs (18 atoms, 24 k-points, bands at 5 k-points, spin-polarised): 15 min to 1.9 h each on 32 vCPUs (Intel Xeon).", "PBEsol+U single point, 2 runs (18 atoms, 5 k-points, spin-polarised): 17 s to 3.5 min each on 4 vCPUs (Intel Xeon).", "PBEsol+U search for the lowest filling of the orbitals (18 atoms, 5 k-points, spin-polarised, light settings): 7.8 min on 4 vCPUs (Intel Xeon).", "r²SCAN+rVV10 single point with independent-particle optics, 2 runs (18 atoms, 80 k-points, spin-polarised): 8.3 min (1 k-point for the optics, 52 empty bands) and 51 min (113 empty bands, k·p interpolation between the k-points) on 16 vCPUs.", "Together these used 85 vCPU-hours."]}}